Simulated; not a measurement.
{"material": "amorphous SiO₂/largely crystalline HfO₂ with an oxide layer of 50% Tb and 50% Tm", "family": "dipole layers between amorphous silica and largely crystalline hafnia", "design": {"dopant": "Tb", "codopant": "Tm", "share": 50}, "added_cations_1e14_per_cm2": {"Tb": 3.63, "Tm": 3.63}, "method": "Learned potentials made this structure. NEP89 quenched the two films, and PET-MAD relaxed them, and then, with every mass set to 25 u, melted the middle of the stack at 5000 K, held it at 3200 K for 4.5 ps, cooled it to 1400 K in 9 ps and then to 100 K, and relaxed it. r²SCAN in our DFT code at 500 eV (PAW, Γ point, dipole correction) then relaxed it for up to 12 steps, towards 0.12 eV/Å. Atoms tagged 0 stayed where the potentials put them, and those tagged 2 moved as one body. The undoped stacks' and crystalline oxides' values were calculated beforehand in our DFT code, with the same PAW files. A threshold shift is the vacuum step of a blank, which is the same stack with a layer of HfO₂, less this stack's. The learned potential is poor for open 4f shells, so it melted Y in place of Tb, and only the DFT relaxation tells the two apart. There Tb is trivalent, with its 4f electrons held in the core, so their levels are left out of the gap. The learned potential is poor for open 4f shells, so it melted Lu in place of Tm, and only the DFT relaxation tells the two apart. There Tm is trivalent, with its 4f electrons held in the core, so their levels are left out of the gap.", "check_against_measurements": "This method missed its check: for six elements, differences between mean shifts were 0.32 V off, where 0.25 was allowed and predicting no change gives 0.44. That supports a large change's direction, and not its size. The other quantities are unchecked. No measured shift was compared for Tb. No measured shift was compared for Tm.", "limits": "There is no silicon channel, gate metal or fixed charge, and the layer was put at the interface by hand. The potentials have no explicit long-range electrostatics. PET-MAD's energies favour large dipoles more than r²SCAN's do, so it probably exaggerates differences between layers. The slab's free faces can set its gap. The melt's height is fixed by an assumed volume for each oxide, which the added thickness mostly repeats.", "note": "This is one small glass. Its step scatters from glass to glass by 0.6 to 1.2 V, depending on the layer, so only the mean of many is a prediction. A state's shares are as our DFT code divides it among the atoms, and another division would give other shares.", "caution": "Some of these results are doubtful; see the notes after them.", "zero_of_the_shifts": "The blank only adds HfO₂ to HfO₂, which should shift nothing, yet its vacuum step lies 0.26 ± 0.05 V from that of the stack with no layer, for an unknown cause. So the zero of these shifts is unsure by about that much, and those from the blank were mostly more negative than the measured ones.", "threshold_shift_of_all_cells_V": {"mean": -0.295, "standard_error": 0.077, "cells": 128, "mean_from_the_stack_with_no_layer": -0.03}, "r2SCAN": {"vacuum_step_hafnia_less_silica_eV": -1.33, "slab_gap_eV": 4.274, "highest_filled_state_shares": {"Si": 0.0, "O": 0.96, "Hf": 0.02, "Tm": 0.01, "Tb": 0.01}, "lowest_empty_state_shares": {"Si": 0.0, "O": 0.4, "Hf": 0.59, "Tm": 0.0, "Tb": 0.0}, "threshold_shift_V": -0.465, "largest_force_left_eV_per_angstrom": 0.145, "dopants": {"Tb": {"effective_coordination_number": 6.06, "oxygen_bond_angstrom": 2.291, "share_of_its_oxygens_on_Si": 0.3, "share_of_its_oxygens_on_Hf": 0.65}, "Tm": {"effective_coordination_number": 4.96, "oxygen_bond_angstrom": 2.197, "share_of_its_oxygens_on_Si": 0.5, "share_of_its_oxygens_on_Hf": 0.44}}, "Si_O_Si_bridges": 43, "oxygens_on_one_Si": 10, "O_O_bonds": 0}, "structure_from_the_learned_potentials": {"cell_angstrom": [10.5, 10.5, 29.0], "elements": "Si O O Si O O Si O O O O O O O O O O O Si Si O Si O O O O Si Si O O Si O O Si Si O Si O Si Si O O O O Si Si O O O O O O O Si Si O O O Si Si Si O O Si O O O Si O O O Si O O O O Hf O O O O Hf O O O O Hf O O O O O O Hf O Hf O O Hf O O O O Hf Hf Hf Hf Hf O Hf Hf Hf Hf O Hf Hf Hf O Hf O O O O Hf O Hf O O O O O O O O O O Hf O O Hf O Hf O O O Tm Tm O O Tb O O O Tb O O Tm Tb Tm Tb O O O O", "tags": "00100110100011011001000010011011101100100111100001101101110010010111010111121121111211222212122221221222112121112122112211122111221212221122211211111111111111111111", "positions_angstrom": [[9.808, 4.388, 6.036], [6.827, 3.411, 7.83], [9.602, 6.886, 12.174], [0.954, 9.727, 6.484], [6.502, 7.398, 5.488], [2.789, 3.749, 13.56], [2.964, 4.483, 9.23], [2.878, 5.903, 8.392], [8.73, 7.561, 9.802], [0.759, 0.532, 5.498], [5.803, 4.938, 6.04], [9.678, 7.114, 7.492], [2.932, 7.452, 12.289], [3.153, 1.928, 11.704], [9.866, 4.404, 7.651], [3.405, 8.218, 9.679], [9.276, 1.358, 12.074], [4.779, 7.23, 7.325], [6.358, 0.833, 6.472], [7.805, 1.79, 12.766], [8.28, 4.0, 5.642], [10.03, 7.358, 5.928], [0.396, 3.266, 5.543], [7.738, 0.859, 7.37], [5.12, 5.923, 9.328], [0.888, 8.255, 5.802], [6.811, 3.658, 6.234], [10.061, 7.011, 10.63], [2.542, 9.901, 11.419], [4.859, 0.7, 7.188], [10.492, 4.211, 9.124], [4.59, 5.332, 14.82], [5.046, 3.622, 12.348], [3.263, 0.778, 7.622], [5.766, 4.364, 8.974], [3.018, 4.468, 10.882], [3.914, 7.117, 8.668], [10.159, 9.804, 7.506], [6.454, 4.34, 11.996], [6.037, 6.415, 6.683], [4.265, 3.652, 8.649], [8.294, 8.825, 13.52], [6.592, 4.167, 10.363], [1.541, 3.761, 8.927], [3.475, 3.475, 12.101], [0.844, 1.93, 6.348], [7.196, 6.24, 7.842], [6.655, 10.052, 5.491], [10.175, 5.834, 5.362], [0.915, 1.194, 10.58], [10.418, 5.577, 9.987], [2.39, 1.992, 6.911], [0.889, 7.963, 10.563], [2.482, 0.854, 10.701], [7.415, 8.677, 5.885], [6.616, 0.819, 12.4], [9.711, 3.112, 10.039], [3.178, 0.865, 9.24], [9.21, 0.554, 8.017], [8.287, 7.394, 8.26], [9.878, 1.599, 10.563], [6.299, 2.237, 5.627], [8.869, 8.301, 5.24], [2.431, 8.304, 11.055], [10.222, 1.77, 7.548], [0.19, 8.379, 14.153], [7.634, 3.366, 12.596], [3.141, 4.6, 14.933], [7.6, 8.695, 7.527], [9.06, 0.568, 9.615], [2.43, 9.941, 7.152], [9.339, 7.574, 13.619], [7.909, 5.56, 18.012], [8.191, 1.365, 14.314], [6.251, 5.387, 20.071], [6.243, 8.998, 23.748], [6.266, 4.289, 17.961], [2.646, 8.6, 15.873], [2.744, 9.001, 23.75], [1.189, 3.081, 18.196], [9.74, 8.022, 19.736], [9.694, 9.541, 18.296], [8.011, 0.286, 18.102], [4.489, 6.596, 21.746], [2.885, 7.844, 19.151], [0.796, 8.362, 17.776], [4.487, 2.598, 23.322], [9.741, 6.56, 23.707], [0.991, 9.32, 21.937], [2.741, 3.746, 23.76], [8.192, 8.245, 17.758], [6.238, 1.305, 23.693], [7.607, 2.784, 18.304], [2.741, 10.435, 22.217], [0.983, 1.35, 21.737], [6.243, 10.436, 22.22], [4.487, 1.345, 21.736], [9.721, 0.14, 20.078], [9.742, 10.44, 22.223], [9.743, 9.003, 23.755], [9.748, 5.537, 20.071], [4.492, 9.318, 21.931], [7.991, 1.349, 21.741], [4.493, 7.852, 23.327], [1.049, 1.646, 19.694], [8.116, 1.467, 19.731], [0.988, 2.598, 23.327], [3.013, 3.973, 18.417], [6.236, 3.746, 23.75], [0.947, 6.859, 19.482], [7.986, 6.865, 19.51], [8.095, 1.54, 16.399], [7.994, 7.852, 23.327], [6.091, 7.838, 19.139], [6.239, 5.186, 22.226], [2.74, 5.187, 22.232], [4.5, 6.688, 19.62], [2.876, 2.568, 19.903], [0.992, 7.854, 23.332], [9.739, 1.307, 23.697], [4.494, 5.446, 18.014], [2.686, 0.065, 19.964], [4.635, 9.979, 18.186], [9.741, 5.19, 22.233], [7.994, 6.598, 21.745], [2.596, 9.567, 17.823], [9.768, 2.661, 19.862], [6.264, 0.568, 20.152], [7.992, 4.072, 21.94], [7.995, 9.321, 21.934], [2.694, 5.371, 19.997], [2.741, 6.559, 23.703], [6.537, 0.087, 15.992], [2.737, 1.304, 23.688], [0.99, 4.073, 21.945], [6.244, 6.556, 23.697], [6.346, 9.023, 17.3], [0.892, 0.392, 18.095], [4.486, 4.069, 21.935], [7.989, 2.6, 23.327], [9.738, 3.749, 23.759], [4.433, 1.128, 19.543], [4.808, 2.824, 18.411], [0.987, 6.601, 21.749], [9.587, 2.865, 16.425], [2.983, 10.386, 14.682], [6.85, 5.772, 14.951], [2.923, 0.682, 16.576], [5.993, 7.744, 15.794], [9.695, 4.175, 18.256], [4.552, 9.372, 13.795], [2.148, 5.907, 14.93], [9.608, 0.124, 16.152], [1.079, 1.931, 16.262], [9.01, 6.517, 14.81], [2.811, 3.69, 16.247], [9.924, 10.428, 14.039], [3.85, 7.352, 14.257], [6.514, 9.905, 13.953], [0.713, 7.08, 15.952], [6.711, 3.984, 16.095], [0.805, 5.75, 17.831], [1.22, 0.911, 14.291], [6.611, 5.702, 12.833]]}, "structure_after_r2SCAN": {"cell_angstrom": [10.5, 10.5, 29.0], "elements": "Si O O Si O O Si O O O O O O O O O O O Si Si O Si O O O O Si Si O O Si O O Si Si O Si O Si Si O O O O Si Si O O O O O O O Si Si O O O Si Si Si O O Si O O O Si O O O Si O O O O Hf O O O O Hf O O O O Hf O O O O O O Hf O Hf O O Hf O O O O Hf Hf Hf Hf Hf O Hf Hf Hf Hf O Hf Hf Hf O Hf O O O O Hf O Hf O O O O O O O O O O Hf O O Hf O Hf O O O Tm Tm O O Tb O O O Tb O O Tm Tb Tm Tb O O O O", "tags": "00100110100011011001000010011011101100100111100001101101110010010111010111121121111211222212122221221222112121112122112211122111221212221122211211111111111111111111", "positions_angstrom": [[9.808, 4.388, 6.036], [6.827, 3.411, 7.83], [9.651, 6.788, 12.062], [0.954, 9.727, 6.484], [6.502, 7.398, 5.488], [2.859, 3.549, 13.438], [2.956, 4.476, 9.199], [2.878, 5.903, 8.392], [8.719, 7.554, 9.793], [0.759, 0.532, 5.498], [5.803, 4.938, 6.04], [9.678, 7.114, 7.492], [2.753, 7.546, 12.323], [3.275, 1.882, 11.563], [9.866, 4.404, 7.651], [3.409, 8.207, 9.696], [9.234, 1.504, 11.973], [4.779, 7.23, 7.325], [6.358, 0.833, 6.472], [7.726, 1.928, 12.552], [8.28, 4.0, 5.642], [10.03, 7.358, 5.928], [0.396, 3.266, 5.543], [7.738, 0.859, 7.37], [5.11, 5.934, 9.327], [0.888, 8.255, 5.802], [6.811, 3.658, 6.234], [10.087, 7.012, 10.538], [2.464, 9.914, 11.407], [4.859, 0.7, 7.188], [10.537, 4.227, 9.086], [4.782, 5.036, 14.745], [5.077, 3.684, 12.176], [3.263, 0.778, 7.622], [5.771, 4.375, 8.952], [2.973, 4.46, 10.844], [3.914, 7.117, 8.668], [10.159, 9.804, 7.506], [6.454, 4.476, 11.91], [6.037, 6.415, 6.683], [4.265, 3.652, 8.649], [8.238, 8.788, 13.239], [6.679, 4.268, 10.295], [1.561, 3.727, 8.858], [3.523, 3.422, 11.978], [0.844, 1.93, 6.348], [7.196, 6.24, 7.842], [6.655, 10.052, 5.491], [10.175, 5.834, 5.362], [0.93, 1.27, 10.517], [10.537, 5.619, 9.89], [2.39, 1.992, 6.911], [0.849, 8.043, 10.443], [2.468, 0.86, 10.65], [7.415, 8.677, 5.885], [6.573, 0.993, 12.013], [9.714, 3.174, 9.998], [3.187, 0.796, 9.222], [9.21, 0.554, 8.017], [8.287, 7.394, 8.26], [9.89, 1.665, 10.501], [6.299, 2.237, 5.627], [8.869, 8.301, 5.24], [2.367, 8.315, 10.999], [10.222, 1.77, 7.548], [0.207, 8.432, 13.875], [7.623, 3.53, 12.578], [3.297, 4.394, 14.773], [7.6, 8.695, 7.527], [9.08, 0.581, 9.609], [2.43, 9.941, 7.152], [9.334, 7.596, 13.426], [7.799, 5.472, 17.43], [7.987, 1.354, 14.056], [6.24, 5.205, 19.615], [6.199, 8.84, 23.317], [6.184, 4.141, 17.688], [2.678, 8.209, 15.524], [2.701, 8.842, 23.319], [1.157, 2.931, 17.812], [9.699, 7.878, 19.279], [9.66, 9.472, 17.744], [7.883, 0.193, 17.68], [4.446, 6.437, 21.315], [2.842, 7.694, 18.714], [0.754, 8.224, 17.338], [4.444, 2.439, 22.891], [9.697, 6.401, 23.276], [0.948, 9.161, 21.506], [2.698, 3.587, 23.328], [8.146, 8.144, 17.362], [6.195, 1.146, 23.262], [7.577, 2.744, 18.096], [2.698, 10.276, 21.786], [0.94, 1.191, 21.306], [6.2, 10.277, 21.789], [4.444, 1.186, 21.305], [9.71, -0.021, 19.6], [9.699, 10.281, 21.792], [9.699, 8.844, 23.324], [9.654, 5.404, 19.629], [4.449, 9.159, 21.5], [7.948, 1.19, 21.31], [4.449, 7.693, 22.896], [1.013, 1.465, 19.264], [8.097, 1.288, 19.336], [0.945, 2.439, 22.896], [2.951, 3.827, 18.12], [6.192, 3.588, 23.319], [0.897, 6.762, 19.069], [7.969, 6.752, 19.032], [7.849, 1.649, 16.089], [7.95, 7.693, 22.896], [6.05, 7.721, 18.766], [6.196, 5.027, 21.795], [2.696, 5.028, 21.801], [4.445, 6.587, 19.201], [2.828, 2.401, 19.54], [0.948, 7.695, 22.901], [9.696, 1.148, 23.266], [4.438, 5.302, 17.647], [2.656, -0.094, 19.588], [4.556, 9.889, 17.734], [9.698, 5.031, 21.802], [7.951, 6.439, 21.314], [2.574, 9.397, 17.268], [9.753, 2.491, 19.47], [6.223, 0.367, 19.735], [7.948, 3.913, 21.509], [7.952, 9.162, 21.503], [2.656, 5.244, 19.63], [2.698, 6.4, 23.272], [6.488, -0.017, 15.601], [2.694, 1.146, 23.257], [0.947, 3.914, 21.514], [6.201, 6.397, 23.266], [6.335, 8.978, 16.936], [0.962, 0.262, 17.634], [4.443, 3.91, 21.504], [7.946, 2.441, 22.896], [9.695, 3.59, 23.328], [4.387, 0.951, 19.164], [4.783, 2.668, 18.084], [0.944, 6.442, 21.318], [9.557, 2.645, 16.066], [2.496, 9.772, 13.907], [7.003, 5.61, 14.898], [2.774, 0.255, 15.802], [5.998, 7.554, 15.543], [9.67, 4.005, 17.867], [4.521, 9.252, 13.529], [2.351, 5.704, 14.689], [9.563, -0.048, 15.838], [1.179, 1.774, 15.795], [9.07, 6.518, 14.611], [2.887, 3.45, 16.021], [9.726, 10.455, 13.778], [4.126, 7.134, 14.103], [6.409, 9.975, 13.534], [0.794, 6.856, 15.584], [6.791, 3.539, 15.823], [0.819, 5.585, 17.46], [1.066, 0.851, 13.781], [6.522, 5.841, 12.756]]}, "notes_on_the_results": {"known_limit": "Where our DFT code holds a lanthanide's 4f shell in the core, it uses pslibrary's PAW files with an added f projector. That projector was set by agreement with VASP, so a repeat in VASP isn't wholly independent. "}, "run_times": ["melt and quench of 2 cells with the learned potential PET-MAD, 64 runs (164 atoms): 1,967 to 5,433 s each on 4 vCPUs (AMD EPYC, Intel Xeon).", "r²SCAN relaxation in our DFT code, 128 runs (164 atoms): 155 to 978 s each on 16 vCPUs (AMD EPYC, Intel Xeon).", "HSE06 single point in our DFT code, 4 runs (164 atoms): 608 to 1,750 s each on 16 vCPUs (AMD EPYC, Intel Xeon)."]}